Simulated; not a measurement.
{"formula": "Co3VSe2S2", "space_group": "Cmm2", "property": "infrared spectrum", "method": {"name": "r²SCAN, from the harmonic vibrations at Γ and the Born charges, with those charges from Berry phases, and with the electronic permittivity in HSE06", "program": "dft", "known_error": "In our tests of r²SCAN on 200 measured infrared and Raman lines of 41 crystals, half of the frequencies were within 1.6% and nine in ten within 7%, soft ones worst, but no intensity was compared with a measurement; none of those tests was on a magnet."}, "notes": ["In our tests HSE06's electronic permittivity was 5% below the measured one in MnO, and 7 to 25% below PBEsol+U's in four oxides.", "By symmetry, the optical modes are 3A2, seen in Raman spectra alone; and 6A1 + 6B1 + 6B2, seen in both Raman and infrared spectra.", "Only a few kinds of bond are examined in naming a mode's motion, so it may also stretch others.", "The magnetic order has less symmetry than the atoms, and the modes are averaged over its domains, so any splitting that it causes is left out.", "The lines are at their harmonic, transverse frequencies. Stability away from Γ wasn't calculated. Intensities are areas, averaged over directions and for a mole of the formula as it's written. A relative one has the largest as 100, and is null where symmetry forbids the line. Brackets give the direction of the field that is absorbed. Only the main shares of the kinetic energy are given.", "The remaining notes are on the crystal's structure and ground state.", "r²SCAN's large moments can open a gap in a chalcogenide or pnictide of Fe, Co or Ni that is really a metal, as FeSe is, though a real gap may also be over twice as wide.", "r²SCAN can choose the wrong magnetic order, or give one to a crystal that really has none.", "r²SCAN puts the magnetic metals Cr, Fe and Co too low in energy beside many of their compounds, so this crystal's energy above the hull may be too high."], "caution": "Some of these results are doubtful; see the notes after them.", "values": {"infrared_active_lines": 18, "strongest_line_cm-1": 424, "its_intensity_km_per_mol": 64.8, "total_intensity_km_per_mol": 277, "highest_polar_longitudinal_frequency_cm-1": 426, "lines": [{"frequency_cm-1": 84, "symmetry": "B2 (∥ b)", "relative_intensity": 3, "raman_active": true, "kinetic_energy": "Co 57%, Se 36%"}, {"frequency_cm-1": 96, "symmetry": "B1 (∥ a)", "relative_intensity": 0, "raman_active": true, "kinetic_energy": "Co 67%, S 21%"}, {"frequency_cm-1": 100, "symmetry": "A2", "relative_intensity": null, "raman_active": true, "kinetic_energy": "Co 55%, Se 36%"}, {"frequency_cm-1": 160, "symmetry": "B2 (∥ b)", "relative_intensity": 24, "raman_active": true, "kinetic_energy": "Se 55%, Co 33%"}, {"frequency_cm-1": 162, "symmetry": "A1 (∥ c)", "relative_intensity": 6, "raman_active": true, "kinetic_energy": "Se 70%, Co 16%"}, {"frequency_cm-1": 170, "symmetry": "B1 (∥ a)", "relative_intensity": 5, "raman_active": true, "kinetic_energy": "S 39%, V 38%, Se 16%"}, {"frequency_cm-1": 186, "symmetry": "B2 (∥ b)", "relative_intensity": 49, "raman_active": true, "kinetic_energy": "Co 81%"}, {"frequency_cm-1": 194, "symmetry": "A2", "relative_intensity": null, "raman_active": true, "kinetic_energy": "Se 64%, Co 30%"}, {"frequency_cm-1": 195, "symmetry": "A1 (∥ c)", "relative_intensity": 19, "raman_active": true, "kinetic_energy": "Co 69%, Se 19%"}, {"frequency_cm-1": 199, "symmetry": "B1 (∥ a)", "relative_intensity": 10, "raman_active": true, "kinetic_energy": "Co 89%"}, {"frequency_cm-1": 218, "symmetry": "B1 (∥ a)", "relative_intensity": 3, "raman_active": true, "kinetic_energy": "Co 64%, Se 34%"}, {"frequency_cm-1": 222, "symmetry": "A1 (∥ c)", "relative_intensity": 6, "raman_active": true, "kinetic_energy": "Co 44%, Se 43%"}, {"frequency_cm-1": 229, "symmetry": "B2 (∥ b)", "relative_intensity": 0, "raman_active": true, "kinetic_energy": "Co 57%, Se 41%"}, {"frequency_cm-1": 289, "symmetry": "A1 (∥ c)", "relative_intensity": 0, "raman_active": true, "kinetic_energy": "S 41%, Se 27%, V 22%"}, {"frequency_cm-1": 318, "symmetry": "A1 (∥ c)", "relative_intensity": 23, "raman_active": true, "kinetic_energy": "S 78%, Co 18%", "motion": "stretches Co–S"}, {"frequency_cm-1": 324, "symmetry": "B1 (∥ a)", "relative_intensity": 7, "raman_active": true, "kinetic_energy": "S 71%, Co 29%", "motion": "stretches Co–S"}, {"frequency_cm-1": 336, "symmetry": "A2", "relative_intensity": null, "raman_active": true, "kinetic_energy": "S 84%, Co 16%", "motion": "stretches Co–S"}, {"frequency_cm-1": 352, "symmetry": "B2 (∥ b)", "relative_intensity": 81, "raman_active": true, "kinetic_energy": "V 47%, S 20%, Se 16%", "motion": "stretches Co–S"}, {"frequency_cm-1": 376, "symmetry": "B2 (∥ b)", "relative_intensity": 14, "raman_active": true, "kinetic_energy": "S 50%, V 26%, Co 17%", "motion": "stretches Co–S"}, {"frequency_cm-1": 411, "symmetry": "A1 (∥ c)", "relative_intensity": 77, "raman_active": true, "kinetic_energy": "V 49%, S 46%", "motion": "stretches V–S"}, {"frequency_cm-1": 424, "symmetry": "B1 (∥ a)", "relative_intensity": 100, "raman_active": true, "kinetic_energy": "S 51%, V 45%", "motion": "stretches V–S"}]}, "structure": {"cell": {"a": 7.486, "b": 7.789, "c": 5.37}, "sites": [["Co", "2a", 0, 0, 0], ["Co", "4c", 0.25, 0.25, 0.4548], ["V", "2a", 0, 0, 0.5015], ["Se", "4e", 0, 0.253, 0.7416], ["S", "4d", 0.24, 0, 0.2521]], "relaxed_in": "r²SCAN", "starting_structure": "a calculated one from the Open Quantum Materials Database"}, "ground_state": {"method": "r²SCAN", "program": "dft", "energy_above_hull_meV_per_atom": 33, "magnetic_order": "antiferromagnetic"}, "notes_on_the_results": {"notes": ["For one entry of the Born tensor of the site Co2, r²SCAN gives −0.76 e and HSE06 gives −2.77 e. So large a difference is rare in our runs, and either calculation's Born charges may be far off, as may any figure that rests on them.", "The second strongest line, at 352 cm⁻¹, is 81% as strong as the strongest, so a small error could make them change places.", "The Born charges, as means over directions and each element's atoms, are −0.04 for Co, 0.53 for V, −0.22 for Se and 0.02 for S. A line's dipole needn't follow from the mean Born charges, since their principal values run from −0.99 to 0.54 for Co, from 0.19 to 0.82 for V, from −1.33 to 0.46 for Se and from −1.17 to 0.89 for S.", "The remaining notes are on the crystal's structure and ground state.", "In its magnetic order, a distortion strains the crystal by up to 0.9% and shifts atoms by up to 0.07 Å, which is averaged out in the structure that is given."]}, "run_times": {"this_property": ["r²SCAN finite-difference Γ-point phonons with their ground state (16 atoms, 72 k-points, spin-polarised): 21 min on 16 vCPUs (Intel Xeon).", "r²SCAN single point with Berry-phase polarisation, 29 runs (16 atoms, 175 k-points, spin-polarised): 22 s to 3.6 min each on 16 vCPUs, summing to 46 min.", "HSE06 single point (16 atoms, 24 k-points, spin-polarised): 45 s on 16 vCPUs (AMD EPYC).", "HSE06 DFPT permittivity and Born charges with their ground state (16 atoms, 24 k-points, further k-points of its own for the field's response, spin-polarised): 7.3 min on 32 vCPUs (AMD EPYC).", "Together these used 22 vCPU-hours."]}}